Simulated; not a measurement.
{"guest": "Ga", "face": "MnP-type RhSi(011)", "about": "Ga in place of Rh, from the face inwards. That bears on whether it gathers at the face of a growing film of RhSi, or is buried in it. The face was cut from the crystal with a = 5.57, b = 3.11, c = 6.39 Å, with Si outermost.", "method": "Plane-wave PAW DFT in VASP 6.6.1, with its usual datasets at 450 eV. rev-vdW-DF2 made the structures, from the proposals of the learned potential PET-MAD. RPBE, BEEF-vdW and r²SCAN+rVV10 are single points on those, with all lengths scaled to each one's own lattice. The face is an ideal one, in a small cell with no other defect, and energies are electronic unless they say otherwise. The slab is Rh32Si32, 9.8 Å thick with its lowest 20 atoms held, in a cell of 0.79 nm² by 23.6 Å. Its k-mesh is 3×3 for structures and 4×4 shifted for energies, which are extrapolated from a Gaussian smearing of 0.2 eV, and have a dipole correction. The slab's runs have no spin, and each state was tested for a magnet from one start in rev-vdW-DF2. Against rev-vdW-DF2's, lengths are +0.8% in RPBE, +0.5% in BEEF-vdW, -0.5% in r²SCAN+rVV10. The guest is counted from GaH3 less 3/2 H2, in the gas, and the atom that it replaces from solid Rh, which needn't be in equilibrium with this compound.", "search": "One Rh atom was replaced in each of 3 of its planes. At each site, PET-MAD relaxed 32 starts up to 1.5 Å off the site, and DFT the lowest one or two that stayed within 2.4 Å of it and left the other atoms on theirs. Any structure in which whole planes of the film had slid was set aside, even if lower, since these values are for the unfaulted film. The guest may be lower between the atoms, on top of the face, or where a neighbour has filled the site, none of which is sought here, and nor is any barrier.", "known_errors": ["Our check against measurements, mostly quoted ones, had only lone atoms in pure metals, with no halogen and only two on a lattice site. It added the interstitials' zero-point energies. For the deepest H's energy against the enthalpy of solution in the bulk, in 14 cases (H), rev-vdW-DF2 was off by a mean 0.11 eV (24% of their mean size), and by 21% in the changes between them, which met our mark. The first figure is 42% in RPBE, 52% in BEEF-vdW and 23% in r²SCAN+rVV10. For the face's state against the deepest, beside the enthalpy of segregation, in 15 cases (C, S, Si and H), rev-vdW-DF2 was off by a mean 0.29 eV (23% of their mean size), and by 56% in the changes between them, which missed our mark. The first figure is 25% in RPBE, 25% in BEEF-vdW and 30% in r²SCAN+rVV10. Those on a lattice site were off by 0.70 eV (50%) and 0.75 eV (79%), against measurements that we had marked beforehand as weak.", "In random samples, the differences between a case's states and tops moved by a mean 0.01 eV (1% of their mean size) and at most 0.10 eV, in 174 cases, with two more k-points each way in rev-vdW-DF2. Lone atoms' formation energies then moved by a mean 0.01 eV (1% of their mean size) and at most 0.14 eV, in 171 cases. The Bader charges' grid wasn't tested.", "Our DFT code, a second code with its own datasets, differed on the energies between states and tops by a mean 0.02 eV (1% of their mean size) and at most 0.14 eV, in 122 cases, and in r²SCAN+rVV10 by a mean 0.02 eV (1% of their mean size) and at most 0.15 eV, in 122 cases. It didn't repeat the formation energies.", "On lattice sites, a larger slab moved those differences in rev-vdW-DF2 by a mean 0.11 eV (13% of their mean size) and at most 0.53 eV, in 18 cases, and the formation energies by a mean 0.09 eV (5% of their mean size) and at most 0.59 eV, in 20 cases.", "Between the atoms, a larger slab moved those differences in rev-vdW-DF2 by a mean 0.08 eV (4% of their mean size) and at most 0.37 eV, in 9 cases, and the formation energies by a mean 0.05 eV (4% of their mean size) and at most 0.20 eV, in 9 cases.", "With three times the starts, on the same potential, 1 of 119 states and 1 of 15 tops were new or over 0.05 eV lower."], "sites": [{"site_under_the_outermost_atoms_Å": 0.5, "the_guest_lies": "beside or over the vacancy, rather than in it", "formation_energy_eV": {"rev-vdW-DF2": -0.21, "RPBE": 0.3, "BEEF-vdW": 0.07, "r²SCAN+rVV10": 0.06, "range": "0.51 eV, 319% of their mean size", "signs": "differ"}, "energy_over_that_at_3.3_Å_eV": {"rev-vdW-DF2": -0.73, "RPBE": -0.59, "BEEF-vdW": -0.71, "r²SCAN+rVV10": -0.53, "range": "0.20 eV, 31% of their mean size", "signs": "agree"}, "in_rev-vdW-DF2": {"move_off_the_site_Å": 1.26, "height_over_the_clean_face's_outermost_atoms_Å": 0.62, "nearest_neighbours_Å": {"Si": [2.58, 2.79, 2.8, 2.97], "Rh": [2.62]}, "bader_charge_e": 0.32, "largest_move_of_a_film_atom_Å": 0.21, "it_and_its_neighbours_Å": "Ga 0.00 0.00 0.62; Si 0.57 -2.46 0.05; Rh 1.76 1.42 -0.69; Si -2.56 -0.92 0.01; Si -0.52 1.84 -1.42; Si 1.99 -0.84 -1.42"}}, {"site_under_the_outermost_atoms_Å": 0.8, "the_guest_lies": "in the site", "formation_energy_eV": {"rev-vdW-DF2": -0.05, "RPBE": 0.45, "BEEF-vdW": 0.24, "r²SCAN+rVV10": 0.03, "range": "0.50 eV, 260% of their mean size", "signs": "differ"}, "energy_over_that_at_3.3_Å_eV": {"rev-vdW-DF2": -0.58, "RPBE": -0.45, "BEEF-vdW": -0.54, "r²SCAN+rVV10": -0.56, "range": "0.13 eV, 24% of their mean size", "signs": "agree"}, "in_rev-vdW-DF2": {"move_off_the_site_Å": 0.31, "height_over_the_clean_face's_outermost_atoms_Å": -0.59, "nearest_neighbours_Å": {"Si": [2.49, 2.6, 2.61, 2.72, 2.73], "Rh": [2.71, 2.71, 2.78, 2.95]}, "bader_charge_e": 0.32, "largest_move_of_a_film_atom_Å": 0.37, "it_and_its_neighbours_Å": "Ga 0.00 0.00 -0.59; Si 2.29 0.44 -1.48; Si -1.16 2.18 -1.41; Si -0.02 -2.46 0.29; Rh 1.10 2.48 -0.52; Rh -2.14 -1.66 -0.41; Si -2.48 0.57 0.35; Si -1.26 -1.38 -2.58; Rh 2.14 -1.76 -0.49; Rh 1.01 -0.85 -3.22"}}, {"site_under_the_outermost_atoms_Å": 3.3, "the_guest_lies": "in the site", "formation_energy_eV": {"rev-vdW-DF2": 0.53, "RPBE": 0.89, "BEEF-vdW": 0.78, "r²SCAN+rVV10": 0.59, "range": "0.36 eV, 52% of their mean size", "signs": "agree"}, "in_rev-vdW-DF2": {"move_off_the_site_Å": 0.18, "height_over_the_clean_face's_outermost_atoms_Å": -3.15, "nearest_neighbours_Å": {"Si": [2.54, 2.55, 2.62, 2.66, 2.72, 2.75], "Rh": [2.68, 2.71, 2.75, 2.83]}, "bader_charge_e": 0.38, "largest_move_of_a_film_atom_Å": 0.36, "it_and_its_neighbours_Å": "Ga 0.00 0.00 -3.15; Si 0.12 2.42 -2.38; Si -2.23 -0.53 -4.28; Si 1.30 0.44 -5.38; Si -0.86 -1.52 -1.14; Rh -0.86 0.84 -0.76; Rh -1.06 -2.48 -3.40; Si 2.54 -0.56 -2.38; Rh -2.11 1.75 -3.38; Si 1.21 -2.21 -4.25; Rh 2.25 1.70 -3.40"}}], "doubts": ["Some of these results are doubtful; see the notes after them."], "notes_on_the_results": {"doubts": ["The state at 3.3 Å has a whole plane of the film shifted sideways by 0.3 Å, so its energy may depend on the slab's size."]}, "run_times": ["rev-vdW-DF2 single points on a crystal at several volumes in VASP, 2 runs (1 to 8 atoms): 361 to 872 s each on 16 vCPUs (AMD EPYC).", "RPBE single points on a crystal at several volumes in VASP, 2 runs (1 to 8 atoms): 28 to 295 s each on 16 vCPUs (AMD EPYC, Intel Xeon).", "BEEF-vdW single points on a crystal at several volumes in VASP, 2 runs (1 to 8 atoms): 242 to 846 s each on 16 vCPUs (AMD EPYC, Intel Xeon).", "r²SCAN+rVV10 single points on a crystal at several volumes in VASP, 2 runs (1 to 8 atoms): 82 to 819 s each on 16 vCPUs (AMD EPYC).", "a search with the learned potential PET-MAD, 4 runs (64 atoms): 30 to 68 s each on 16 vCPUs (AMD EPYC, Intel Xeon).", "rev-vdW-DF2 relaxation of a slab in VASP, with the learned potential PET-MAD choosing the steps, 6 runs (64 atoms): 904 to 1,723 s each on 16 vCPUs (AMD EPYC, Intel Xeon).", "rev-vdW-DF2 single point on a slab in VASP, with Bader's charges by critic2, 4 runs (64 atoms): 577 to 907 s each on 16 vCPUs (AMD EPYC, Intel Xeon).", "RPBE, BEEF-vdW and r²SCAN+rVV10 single points on a slab in VASP, 4 runs (64 atoms): 3,072 to 4,243 s each on 16 vCPUs (AMD EPYC).", "rev-vdW-DF2 test for spin in VASP, 4 runs (64 atoms): 1,468 to 3,089 s each on 16 vCPUs (AMD EPYC, Intel Xeon).", "rev-vdW-DF2 relaxation of a molecule, and its single points in four functionals, in VASP, 2 runs (2 to 4 atoms): 132 to 321 s each on 16 vCPUs (AMD EPYC)."]}